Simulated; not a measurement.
{"formula": "Er3CoSi3", "space_group": "C2/m", "property": "magnetic ground state among collinear orders", "method": {"name": "r²SCAN", "program": "our DFT code", "known_error": "On metals of V to Ni other than oxides and halides in our tests, it told rightly whether a magnet has a net moment or is an antiferromagnet in 82 of 96, made strong magnets' net moments 14% too large on average, and gave moments to 13 of 22 that have no magnetic order. Its competing phases and elements may have used one too. Put on one zero, their energies agreed within 0.13 meV per atom in nine of ten, but about one magnetic run in fifty ended in another state."}, "notes": ["The moments are spins alone, and a site's is that within a sphere whose radius is about 0.4 of its atom's shortest bond.", "A label such as Er2 counts that element's sites, in the structure's order.", "Er is calculated as trivalent, with its 4f electrons held in the core, so their moment and levels are left out. Its PAW file is pslibrary's, regenerated with an added f projector that was set by agreement with VASP.", "r²SCAN puts the magnetic metals Cr, Fe and Co too low in energy beside many of their compounds, so one that has been made can seem unstable, most of all where that element is among its competing phases.", "r²SCAN can give a metal moments that are too large, or that the real one lacks, and can choose the wrong order."], "caution": "Some of these results are doubtful; see the notes after them.", "values": {"magnetic_order_without_4f_moments": "antiferromagnetic", "kind_of_order_is_decided_in_this_method": true, "net_moment_without_4f_moments_μB_per_formula_unit": 0.0, "site_moments_without_4f_moments_μB": {"Er2": [0.08, -0.08], "Co": [0.99, -0.99]}, "list_of_orders": [{"order": "the ground state's order (spins opposed in none of the Co–Co pairs at 3.08 Å, all at 4.87 Å and all at 10.38 Å)", "energy_meV_per_magnetic_atom": -8.2}, {"order": "spins opposed in none of the Co–Co pairs at 3.08 Å, all at 4.87 Å and none at 10.38 Å", "energy_meV_per_magnetic_atom": -7.1}, {"order": "spins opposed in none of the Co–Co pairs at 3.08 Å, none at 4.87 Å and all at 10.38 Å", "energy_meV_per_magnetic_atom": -6.4}, {"order": "parallel spins", "energy_meV_per_magnetic_atom": 0}, {"order": "spins opposed in all of the Co–Co pairs at 3.08 Å, none at 4.87 Å and all at 10.38 Å", "energy_meV_per_magnetic_atom": 44}]}, "structure": {"cell": {"a": 10.292, "b": 4.143, "c": 13.332, "beta": 110.88}, "sites": [["Er", "4i", 0.0277, 0, 0.3809], ["Er", "4i", 0.1008, 0, 0.9201], ["Er", "4i", 0.2481, 0, 0.2274], ["Co", "4i", 0.2519, 0, 0.5867], ["Si", "4i", 0.3591, 0, 0.4557], ["Si", "4i", 0.3858, 0, 0.9236], ["Si", "4i", 0.4463, 0, 0.759]], "relaxed_in": "r²SCAN", "starting_structure": "a calculated one from the Materials Project"}, "ground_state": {"method": "r²SCAN", "program": "our DFT code", "energy_above_hull_meV_per_atom": 2}, "notes_on_the_results": {"notes": ["By their coarse meshes of k-points, the list's energies can be several meV off.", "Spins are parallel out to 4.14 Å, and opposed in all of the Co–Co pairs at 4.87 Å and in all at 5.55 Å. The spins form alternating (100) layers, 4.8 Å apart.", "This is the lowest state found from 13 collinear starts. The list's distances and energies, per Co, are from rougher runs with fewer k-points, on the structure relaxed from parallel spins. With the two compared states relaxed and with the full k-points, this state lies 12.4 meV per Co below parallel spins. The list leaves out further states, from +21 up."]}}